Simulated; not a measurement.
{"formula": "AgTaO3", "space_group": "R3c", "property": "an insulator's quasiparticle gap, as photoemission measures it", "method": {"name": "a repeat of G₀W₀, starting from the crystal as relaxed in r²SCAN", "program": "VASP 6.6.1", "settings": {"start": "r²SCAN"}, "as_run": ["G₀W₀ was repeated only on a coarser k-mesh and with the smaller bases, with no estimate of the repeat's own error. The corrections for finer meshes and for the largest basis are our DFT code's in both results, and are unchecked."], "by_quantity": ["band gap, least direct gap: G₀W₀ from r²SCAN"], "the_first_calculation_in_general": "One step of many-body perturbation theory corrects a starting functional's band edges for screened exchange and correlation. Excitons, phonons and spin–orbit coupling, which usually lower absorption edges, are left out. Started from r²SCAN it averaged 0.1 eV above 24 simple solids' measured gaps, and started from HSE06 0.3, scattering by 0.2. From r²SCAN, shallow filled d levels left gaps too narrow, by 1.4 eV in CuCl and 0.5 in ZnO, probably partly because our basis is incomplete. Our DFT code calculates the quasiparticle levels. Our own scripts extrapolate them in plane waves and k-points, interpolate the corrections onto the crystal's denser bands, and for heavy atoms may estimate spin–orbit coupling from its effect in r²SCAN."}, "caution": "Some of these results are doubtful; see the notes after them.", "values": {"band_gap_by_G₀W₀_from_r²SCAN_in_eV": 3.69, "least_direct_gap_by_G₀W₀_from_r²SCAN_in_eV": 3.81, "excess_of_the_least_direct_gap_over_the_band_gap_by_G₀W₀_from_r²SCAN_in_eV": 0.13}, "structure": {"cell": {"a": 5.522, "c": 13.766}, "sites": [["Ag", "6a", 0, 0, 0], ["Ta", "6a", 0, 0, 0.2511], ["O", "18b", -0.0006, 0.4417, 0.4982]], "relaxed_in": "r²SCAN", "starting_structure": "a measured one from the Crystallography Open Database"}, "notes_on_the_results": {"notes": ["VASP repeated G₀W₀ from r²SCAN on the ground state's structure, with its own PAW files, on 16 k-points. A band edge lies off that mesh, so the two codes are taken to differ there as they do on it. VASP also repeated the runs that extrapolate the basis, up to a cutoff of 165 eV in the screening, on a coarse mesh. The corrections for finer meshes and higher cutoffs are our DFT code's.", "Band gap by G₀W₀: 3.69 eV with VASP's runs in place of those of our DFT code, against 3.65 from our DFT code alone. The least direct gap is 3.81 eV, against 3.77.", "G₀W₀ was repeated only on a coarser k-mesh and with the smaller bases, with no estimate of the repeat's own error. The corrections for finer meshes and for the largest basis are our DFT code's in both results, and are unchecked."]}, "run_times": {"this_calculation": ["VASP, G₀W₀@r²SCAN quasiparticle energies with their ground state, 4 runs (10 atoms): from 69 s (4 k-points, 320 bands, 100 eV screening cutoff) to 3.8 min (16 k-points, 320 bands, 100 eV screening cutoff) on 16 vCPUs, summing to 8.0 min."]}}